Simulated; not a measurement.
{"formula": "Y8Sb3AsTe4", "space_group": "R-3m", "property": "optical response and colour of a metal", "method": {"name": "r²SCAN+rVV10", "program": "dft", "known_error": "In our tests on 21 metals, its reflectance near 633 nm missed the measured one by 4 percentage points in the median, but by 19 to 28 in copper, TiN and AuAl₂, and in an earlier test by 38 in VN."}, "notes": ["The spectrum is that of independent particles, without local fields or spin–orbit coupling. The free electrons' damping isn't calculated, but taken as 0.1 eV. The transitions between bands are smeared by 0.1 eV, and their lifetimes, which would smooth peaks and dips, are left out.", "A reflectance is a flat surface's at normal incidence, and the colour is that of its mirror reflection in daylight. They and ε are means over polarisations. The film is free-standing and has that mean ε, and the sunlight is AM1.5G. The sphere is far smaller than the wavelength, and a value for a range is a mean over photon energy.", "The lowest plasmon is taken as the first energy at which ε₁ rises through zero with an ε₂ under 2, or under 5 if that zero is sharp. The strongest peak of energy loss can lie far higher."], "structure": {"cell": {"a": 8.636, "c": 21.301}, "sites": [["Y", "6c", 0, 0, 0.2462], ["Y", "18h", 0.1608, 0.8392, 0.5768], ["Sb", "9d", 0.5, 0, 0.5], ["As", "3b", 0, 0, 0.5], ["Te", "3a", 0, 0, 0], ["Te", "9e", 0.5, 0, 0]], "relaxed_in": "r²SCAN+rVV10", "starting_structure": "a calculated one from the Alexandria database"}, "values": {"unscreened_plasma_energy_of_free_electrons_eV": 3.91, "least_unscreened_plasma_energy_over_polarisations_eV": 3.6, "polarisation_of_plasmon_and_onset": "across c", "lowest_plasmon_eV": 1.4, "interband_onset_eV": null, "width_of_clear_window_above_plasmon_eV": 0.0, "reflectance_percent": {"450 nm": 33, "550 nm": 29, "633 nm": 24, "650 nm": 23}, "permittivity_at_633_nm": {"ε1": 6.3, "ε2": 4.1}, "interband_ε2": {"0.5 eV": 8.4, "0.75 eV": 7.0, "1 eV": 3.5, "1.25 eV": 2.2, "1.5 eV": 1.9, "2 eV": 4.1, "3 eV": 7.3, "5 eV": 10}, "colour_CIELAB": {"L*": 60, "a*": -3, "b*": -6, "C*": 7}, "sunlight_absorbed_by_an_opaque_piece_percent": 60, "daylight_through_a_10_nm_film_percent": 54, "width_of_hyperbolic_range_eV": 0.0, "absorption_of_a_small_sphere_in_water_um2_per_um3": {"400 to 700 nm": 11, "700 to 1350 nm": 17}, "mean_interband_ε2_from_800_to_2500_nm": 4.3}, "ground_state": {"method": "r²SCAN+rVV10", "program": "dft", "energy_above_hull_meV_per_atom": 12, "magnetic_order": "none"}, "notes_on_the_results": {"notes": ["The free electrons' plasma energy is 3.91 eV (4.1 across c and 3.6 along c). The plasmon is given for light polarised across c, where the crystal conducts best. With the transitions between bands, the lowest plasmon lies at 1.40 eV, where that polarisation's ε₁ rises through zero and ε₂, with the free electrons' part, is 2.0. With such a loss a zero counts only if its width is under a fifth of its energy, and this one's width is 0.19 eV, which depends on the assumed damping. By axis, the lowest plasmons are: 1.40 eV across c and none under 8 eV (a zero at 1.37 eV is too damped) along c.", "Up to 8 eV, the mean ε₂ of the transitions between bands has a local peak of 10 at 5.1 eV. For light polarised across c, the ε₂ of the transitions between bands is already over 1 at 0.3 eV, the lowest energy that is looked at, so no onset is given. It is over 1 at the plasmon, so no clear window, in which it would stay under 1, opens there.", "Between 0.5 and 5 eV, a small sphere of it in water absorbs with its most prominent peak at 1.25 eV, where its cross-section for each volume is 46 μm² per μm³ and ε is −3.3 + 2.4i for the polarisation that absorbs most. The sphere's plasmon needs ε₁ near −3.5 and a small ε₂.", "From 5.45 eV to 5.51 eV, ε₁ is negative for one polarisation and positive for another. But to count as hyperbolic it has to be larger in size than ε₂ in both, and no such range is 0.05 eV wide. Within that stretch it comes nearest at 5.46 eV, where ε is −0.15 + 11i across c and 0.10 + 8.6i along c."]}, "run_times": {"this_property": ["r²SCAN+rVV10 single point with independent-particle optics (16 atoms, 5×5×5 k-mesh, 272 bands, k·p interpolation between the k-points): 60 s on 16 vCPUs (AMD EPYC)."]}}